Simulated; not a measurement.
{"material": "amorphous Al₇₇Ti₂₃ oxide", "family": "amorphous high-κ oxides", "design": {"base": "Al", "second": "Ti", "second_percent": 23, "third": null, "third_percent": 0, "fourth": null, "fourth_percent": 0, "nitrogen": 0}, "nominal_atomic_percent": {"Al": 29.45, "O": 61.76, "Ti": 8.8}, "method": "The learned potential PET-MAD-S 1.6 cooled 6 melts of about 102 atoms (starting temperature 2900 to 3800 K) at 63 to 84 K/ps, with its pressure corrected to DFT's, to 45% of their starting temperature, and then to 300 K in a few ps. r²SCAN+rVV10 then relaxed each glass's atoms and volume at 0 K. Springs kept the hot anions from pairing. So fast a quench leaves more disorder than a real glass has, and the composition may really crystallise or unmix. VASP then calculated the cells in r²SCAN+rVV10 at one k-point, without spin. A cell counts as relaxed if no force is over 0.15 eV/Å. A learned potential proposes how the ions follow a strain or a field, and directions in which it slides are pinned. That can leave one cell's modulus a fifth too high. The moduli are Voigt's averages, an upper bound. Neighbours are counted within 1.32 times the cation's usual distance to its three nearest anions, and their means are over the cations. The mean bond length averages each kind of bond's median. The formation energy is from the elements' crystals and molecules, whose runs had their own cutoff and k-meshes, with no correction. The electrons' responses are plain r²SCAN's. The spectrum is of independent electrons on a finer mesh, with the empty bands raised by HSE06's shift. Tauc's line is fitted where α is 30,000 to 200,000 per cm, and no gap is given where it ends well below the cells' lowest transitions. The index is at 633 nm, from ε∞ in a finite field, with that spectrum's dispersion.", "check_against_measurements": {"summary": "Against measurements on dense films and bulk glasses of oxides and oxynitrides, this method's mean error, and its root-mean-square error in a change, were: density 1% low and 5% (45 cases); Young's modulus 18% low and 21% (29 cases); index 1% high and 3% (34 cases); dielectric constant κ 3% low and 37% (76 cases); Tauc gap 13% low and 23% (31 cases, and 1 with no value). Over amorphous materials of all sorts, they were 1% high and 2% for 50 bond lengths, and 1% high and 13% for 53 coordination numbers. No formation energy or thermal conductivity was compared.", "properties": {"density": {"bar": "met", "least_change_taken_as_resolved": "12%"}, "Young's modulus": {"bar": "missed, with an error in a change of 21% (23% among films), against a bar of 11% and 64% for predicting no change", "least_change_taken_as_resolved": "26%"}, "refractive index": {"bar": "missed, with an error in a change of 4.1% among films, against a bar of 3.5% and 19% for predicting no change", "least_change_taken_as_resolved": "7%"}, "dielectric constant κ": {"bar": "missed, with an error in a change of 37% (45% among films), against a bar of 15% and 90% for predicting no change", "least_change_taken_as_resolved": "57%"}, "Tauc gap": {"bar": "missed, with an error in a change of 23%, against a bar of 9% and 39% for predicting no change", "least_change_taken_as_resolved": "26%"}, "mean bond length": {"bar": "missed, with an error in a change of 2.7% among films, against a bar of 2% and 22% for predicting no change", "least_change_taken_as_resolved": "4%"}, "mean coordination number": {"bar": "missed, with an error in a change of 13% (15% among films), against a bar of 10% and 69% for predicting no change", "least_change_taken_as_resolved": "17%"}}}, "density_g_per_cm3": {"mean": 3.378, "standard_error": 0.035, "cells": 6}, "youngs_modulus_gpa": {"mean": 151.331, "standard_error": 6.312, "cells": 6}, "refractive_index": {"mean": 1.87, "standard_error": 0.009, "cells": 4}, "static_dielectric_constant": {"mean": 12.196, "standard_error": 0.378, "cells": 4}, "tauc_gap_ev": {"mean": 4.42, "standard_error": 0.072, "cells": 4}, "mean_coordination": {"mean": 4.846, "standard_error": 0.037, "cells": 6}, "mean_bond_length_angstrom": {"mean": 1.843, "standard_error": 0.003, "cells": 6}, "formation_energy_ev_per_atom": {"mean": -3.231, "standard_error": 0.011, "cells": 6}, "reuss_lower_bound_on_youngs_modulus_gpa": 141.917, "neighbours": {"Al": {"O": {"number": 4.656, "median_distance_angstrom": 1.809}}, "O": {"Al": {"number": 2.217, "median_distance_angstrom": 1.809}, "Ti": {"number": 0.783, "median_distance_angstrom": 1.94}}, "Ti": {"O": {"number": 5.481, "median_distance_angstrom": 1.94}}}, "spectrum": {"note": "Near and below the gap it includes the defect states that so fast a quench leaves.", "photon_energy_ev": [3.4, 3.9, 4.4, 4.9, 5.4, 5.9, 6.4, 6.9, 7.4], "epsilon_2": [0.0, 0.0, 0.047, 0.279, 1.0, 1.875, 2.207, 2.259, 2.376]}, "notes_on_the_results": {"remarks": ["HSE06's highest filled and lowest empty levels at Γ, which may be a defect's, lie 4.50, 4.10, 4.16, 4.16 eV apart in the cells. It puts the six levels on each side of the gap 1.30 eV further apart, on average, than r²SCAN does.", "Tauc's line is fitted to the cells' mean r²SCAN spectrum of independent electrons, raised by that much, where α is 30,000 to 200,000 cm⁻¹. α first reaches 10,000 cm⁻¹ at 4.60 eV and 100,000 cm⁻¹ at 5.30 eV.", "The cells' own indices are 1.861, 1.858, 1.897, 1.864, and those cells' mean density is 3.419 g/cm³."]}, "run_times": ["melt and quench on the learned potential PET-MAD-S 1.6 (with VASP's single points, to correct its pressure), 6 runs (102 atoms): 6,067 to 7,527 s each on 4 vCPUs (AMD EPYC).", "r²SCAN+rVV10 relaxation in VASP, 6 runs (102 atoms): 240 to 584 s each on 16 vCPUs (AMD EPYC, Intel Xeon).", "r²SCAN response to a field in VASP, 4 runs (102 atoms): 639 to 1,443 s each on 16 vCPUs (AMD EPYC, Intel Xeon).", "r²SCAN+rVV10 force constants in VASP, 4 runs (102 atoms): 513 to 810 s each on 16 vCPUs (AMD EPYC).", "r²SCAN+rVV10 elastic constants in VASP, 6 runs (102 atoms): 678 to 1,417 s each on 16 vCPUs (AMD EPYC).", "HSE06 levels in VASP, 4 runs (102 atoms): 113 to 257 s each on 16 vCPUs (AMD EPYC).", "r²SCAN optical spectrum in VASP, 4 runs (102 atoms): 263 to 619 s each on 16 vCPUs (AMD EPYC, Intel Xeon)."]}